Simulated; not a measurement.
{"formula": "C21H14O2Se", "space_group": "P1", "property": "spin–orbit splittings at the band edges", "method": {"name": "r²SCAN with spin–orbit coupling", "program": "dft", "known_error": "In our tests on 11 semiconductors with no atom heavier than tellurium, r²SCAN's split-off energies were typically 5% under the measured ones (in Carrier and Wei, arXiv:cond-mat/0403409), while its gaps are usually too narrow, and its spin splittings have had only one test against measurement (Sakano et al., arXiv:1205.3005)."}, "notes": ["The bands, and so the gap, were made self-consistent with spin–orbit coupling, with no atom moved.", "Coordinates of k are in the reciprocal axes of the conventional cell.", "The remaining notes are on the crystal's structure and ground state.", "In a crystal of molecules, the gap in r²SCAN+rVV10 was typically 35 to 45% narrower than by G₀W₀ in our tests."], "structure": {"cell": {"a": 5.898, "b": 8.062, "c": 8.424, "alpha": 91.93, "beta": 102.63, "gamma": 95.43}, "sites": [["C", "1a", 0, 0, 0], ["C", "1a", 0.0289, 0.7687, 0.5724], ["C", "1a", 0.0262, 0.5752, 0.3469], ["C", "1a", 0.076, 0.8432, 0.011], ["C", "1a", 0.145, 0.1363, 0.0859], ["C", "1a", 0.2333, 0.712, 0.6575], ["C", "1a", 0.2311, 0.5196, 0.4327], ["C", "1a", 0.2946, 0.8211, 0.1087], ["C", "1a", 0.3383, 0.5904, 0.5867], ["C", "1a", 0.3604, 0.1156, 0.1833], ["C", "1a", 0.373, 0.6563, 0.1135], ["C", "1a", 0.4398, 0.957, 0.199], ["C", "1a", 0.4438, 0.1475, 0.7394], ["C", "1a", 0.5315, 0.0937, 0.6081], ["C", "1a", 0.5627, 0.2785, 0.8459], ["C", "1a", 0.6591, 0.9263, 0.3039], ["C", "1a", 0.7199, 0.7675, 0.3145], ["C", "1a", 0.7405, 0.1726, 0.5832], ["C", "1a", 0.7723, 0.3555, 0.8206], ["C", "1a", 0.8622, 0.3037, 0.6901], ["C", "1a", 0.9273, 0.7045, 0.4135], ["H", "1a", 0.0898, 0.2604, 0.0748], ["H", "1a", 0.3117, 0.7635, 0.7796], ["H", "1a", 0.3084, 0.4216, 0.3786], ["H", "1a", 0.28, 0.0866, 0.7577], ["H", "1a", 0.4719, 0.2225, 0.2477], ["H", "1a", 0.4995, 0.5479, 0.6524], ["H", "1a", 0.4361, -0.0084, 0.5264], ["H", "1a", 0.4913, 0.3221, 0.9458], ["H", "1a", 0.8704, 0.4561, 0.9033], ["H", "1a", 0.8311, 0.0187, 0.9248], ["H", "1a", 0.9469, 0.862, 0.629], ["H", "1a", 0.945, 0.5209, 0.2262], ["H", "1a", 0.9709, 0.7353, 0.9436], ["H", "1a", 1.0262, 0.3648, 0.6727], ["O", "1a", 0.2724, 0.5316, 0.0353], ["O", "1a", 0.5832, 0.6395, 0.2177], ["Se", "1a", 0.8759, 0.1117, 0.4047]], "relaxed_in": "r²SCAN+rVV10", "starting_structure": "a measured one from the Crystallography Open Database"}, "values": {"r²SCAN_gap_without_the_coupling_eV": 2.4, "r²SCAN_gap_with_the_coupling_eV": 2.4, "valence_top_at": "near k = (0.44, −0.33, 0.02)", "conduction_bottom_at": "zone-boundary point k = (0.5, 0, −0.5)", "valence_spin_splitting_meV": 5, "valence_spin_splitting_coefficient_α_eV_Å": "under 0.05", "conduction_spin_splitting_meV": 0, "conduction_spin_splitting_coefficient_α_eV_Å": "under 0.05"}, "ground_state": {"method": "r²SCAN+rVV10", "program": "dft", "energy_above_hull_meV_per_atom": 212, "magnetic_order": "none"}, "notes_on_the_results": {"notes": ["Without the coupling, neither edge is a threefold level that lies clear of the other bands, so no split-off energy is given.", "Spins at the valence edge: the band's two branches lie 4.9 meV apart. The edge lies 0.141 Å⁻¹ from the zone-boundary point k = (0.5, −0.5, 0), where time reversal makes them meet, and 4.4 meV higher than the band there. Near that point they have no splitting that is linear in k, or one with a coefficient under 0.05 eV Å. The fit gives about 0.023, which is too small to be resolved here.", "Spins at the conduction edge: the band's two branches lie within 1 meV of each other. Near the zone-boundary point k = (0.5, 0, −0.5) they have no splitting that is linear in k, or one with a coefficient under 0.05 eV Å. The fit gives about 0.007, which is too small to be resolved here.", "The remaining notes are on the crystal's structure and ground state.", "Its volume ends 7% smaller than in the measured structure from which it began. The calculation leaves out thermal and zero-point expansion."]}, "run_times": {"this_property": ["r²SCAN single point, 2 runs (38 atoms): 10 s (24 k-points) and 22 s (112 k-points) on 16 vCPUs (AMD EPYC).", "r²SCAN single point with band energies, 2 runs (38 atoms, 24 k-points): 14 s (bands at 30 k-points) and 24 s (bands at 106 k-points) on 16 vCPUs.", "r²SCAN+SOC single point with band energies (38 atoms, 24 k-points, with a search for the band edges over many further k-points): 98 s on 16 vCPUs (AMD EPYC).", "Together these used 45 vCPU-minutes."]}}